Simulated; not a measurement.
{"formula": "MgSO4", "space_group": "Pnma", "property": "point defect", "of": {"defect": "C on O's site", "site": ["O", "8d", 0.1249, 0.0674, 0.3367]}, "method": {"name": "DD-RSH-CAM supercell at one k-point, with the atoms held where r²SCAN left them after a search in PBEsol, and corrected for its size", "program": "VASP 6.6.1, with our DFT code for the band gap and the permittivities, and pydefect 0.10.1 for the correction", "known_error": "Four deep acceptors' levels were 0.4 to 1.2 eV deeper than measured."}, "notes": ["Only the nearest neighbours are listed, so longer bonds may be left out.", "In our tests on nine oxides of Zn, Cd or main-group metals, DD-RSH-CAM's gap was always wider than the measured one, by 0.7 eV on average. So this gap may be too wide, and levels may lie nearer one edge or both than is given.", "The remaining notes are on the crystal's structure and ground state.", "The gap in r²SCAN is typically 20 to 30% too narrow, by our tests."], "caution": "Some of these results are doubtful; see the notes after them.", "structure": {"cell": {"a": 8.611, "b": 6.66, "c": 4.756}, "sites": [["Mg", "4a", 0, 0, 0], ["S", "4c", 0.1788, 0.25, 0.476], ["O", "4c", 0.1244, 0.25, 0.7728], ["O", "4c", 0.3529, 0.25, 0.4613], ["O", "8d", 0.1249, 0.0674, 0.3367]], "relaxed_in": "r²SCAN", "starting_structure": "a measured one from the Crystallography Open Database"}, "values": {"host_band_gap_eV": 10.84, "stable_charges": [2, 1, 0, -1, -2], "transition_levels": [{"charges": "+2/+1", "above_valence_band_eV": 4.62, "below_conduction_band_eV": 6.22}, {"charges": "+1/0", "above_valence_band_eV": 5.37, "below_conduction_band_eV": 5.47}, {"charges": "0/-1", "above_valence_band_eV": 6.28, "below_conduction_band_eV": 4.56}, {"charges": "-1/-2", "above_valence_band_eV": 7.0, "below_conduction_band_eV": 3.84}]}, "ground_state": {"method": "r²SCAN", "program": "our DFT code", "energy_above_hull_meV_per_atom": 5, "magnetic_order": "none"}, "notes_on_the_results": {"notes": ["Charges from +2 to −2 were calculated, in a supercell of 96 atoms whose images lie 10.9 Å apart. There, at one mean-value k-point, away from Γ, VASP relaxed 18 defect structures with PBEsol, and then, with r²SCAN, the best at each charge that the defect held. A relaxation stops, often at its first step in the second functional, once it is predicted to gain under 4 meV more in the first or 8 meV in the second, and that gain is counted. One that runs out of steps may have up to 50 meV left. The size correction (after Kumagai and Oba) uses a static permittivity of 6.6 to 9.5 by axis. Of three sites it is on the one that is lowest at a charge of −2, by 0.32 and 0.63 eV in PBEsol. Its other charges were started only there, and on another site its levels may differ.", "VASP then ran DD-RSH-CAM on six of the defect's structures and on the perfect cell, with the atoms held. Those are the states that were stable in r²SCAN or might become so, and the hybrid hasn't tested any other charge. The valence-band top is the perfect cell's highest level, moved by r²SCAN's step from its k-point to the true top, and the gap of 10.8 eV is DD-RSH-CAM's by our DFT code. DD-RSH-CAM's share of exact exchange falls from 100% at short range to 40% at long range, which is the inverse of the crystal's electronic permittivity, and is half way between at 0.3 Å.", "As the Fermi level rises through the gap, the defect's charge goes from +2 to +1, then 0, then −1, then −2. (+2/+1) lies 4.62 eV above the valence-band top and 6.22 eV below the conduction-band bottom. (+1/0) lies 5.37 eV above the valence-band top and 5.47 eV below the conduction-band bottom. (0/−1) lies 6.28 eV above the valence-band top and 4.56 eV below the conduction-band bottom. (−1/−2) lies 7.00 eV above the valence-band top and 3.84 eV below the conduction-band bottom.", "Counting from the valence-band top, the study from r²SCAN's energies, in HSE06's gap of 7.8 eV, has (+2/+1) at 2.51 eV; (+1/0) at 3.48 eV; (0/−1) unsettled at 4.22 eV; (−1/−2) at 5.45 eV. That puts (+2/+1) 5.33 eV, (+1/0) 4.36 eV and (−1/−2) 2.39 eV below HSE06's conduction-band bottom. That study's energy at a charge of −1 isn't plain r²SCAN's, whose self-interaction tends to spread a carrier. The trapped hole's energy is taken from its orbital, as calculated in the same structure without that carrier.", "At a charge of −2, it has 1 S at 1.55 Å and 1 Mg at 2.08 Å, where O had 1 S at 1.46 Å and 1 Mg at 1.98 Å, and lies 0.3 Å off the site, and 2 Mg atoms have moved 0.9 Å towards the defect's site. At a charge of −1, with one unpaired electron and 71% of the atoms' spin on one C, it has 1 S at 1.58 Å and 1 Mg at 2.10 Å, where O had 1 S at 1.46 Å and 1 Mg at 1.98 Å, and lies 0.4 Å off the site, and one Mg atom has moved 0.7 Å towards the defect's site. At a charge of 0, it has 1 O at 1.24 Å, where O had 1 S at 1.46 Å and 1 Mg at 1.98 Å (of which 1 Mg is now 2.25 Å away and 1 S is now 1.88 Å away), and lies 0.6 Å off the site, and one S atom has moved 1.1 Å off its site. At a charge of +1, with one unpaired electron and 85% of the atoms' spin on one S and three O, it has 1 O at 1.17 Å, where O had 1 S at 1.46 Å and 1 Mg at 1.98 Å (of which 1 Mg is now 2.32 Å away and 1 S is now 2.18 Å away), and lies 0.8 Å off the site, and one S atom has moved 1.2 Å off its site. At a charge of +2, it has 1 O at 1.14 Å, where O had 1 S at 1.46 Å and 1 Mg at 1.98 Å (of which 1 Mg is now 2.46 Å away and 1 S is now 2.80 Å away), and lies 1.0 Å off the site, and one S atom has moved 1.6 Å off its site.", "At a charge of +2, DD-RSH-CAM leaves a force of 2.9 eV/Å, net of any in the perfect cell, on an atom, so that state might gain up to some tenths of an eV by relaxing. With self-interaction taken out, the study in r²SCAN traps a hole 5.45 eV from the valence-band top, at a charge of −1. Methods can differ by half an eV or more on such a carrier, even on one structure.", "The remaining notes are on the crystal's structure and ground state.", "The crystal lies 5 meV per atom above another structure of this formula, a measured one (COD 2300128) in space group Cmcm."]}, "run_times": {"this_property": ["Our DFT code, r²SCAN DFPT permittivity and Born charges with their ground state (24 atoms, 36 k-points, further k-points of its own for the field's response): 38 s on 16 vCPUs (AMD EPYC).", "Our DFT code, RPA@r²SCAN dielectric matrix at one q-point with its ground state (24 atoms, 2 k-points, 1,138 empty bands, 150 eV screening cutoff): 45 s on 16 vCPUs (Intel Xeon).", "Our DFT code, DD-RSH-CAM single point (24 atoms, 24 k-points): 45 s on 16 vCPUs (Intel Xeon).", "Our DFT code, DD-RSH-CAM's screened stand-in single point with band energies (24 atoms, 24 k-points, bands at 2 k-points): 76 s on 16 vCPUs (Intel Xeon).", "Our DFT code, r²SCAN single point (24 atoms, 36 k-points): 7 s on 4 vCPUs (Intel Xeon).", "Our DFT code, HSE06 single point with band energies (24 atoms, 24 k-points, bands at 2 k-points): 49 s on 16 vCPUs (Intel Xeon).", "Our DFT code, r²SCAN single point with band energies (24 atoms, 90 k-points, bands at 4 k-points): 18 s on 4 vCPUs (Intel Xeon).", "Our DFT code, r²SCAN DFPT Γ-point phonons, permittivity and Born charges with their ground state (24 atoms, 36 k-points, further k-points of its own for the field's response): 1.9 min on 4 vCPUs (Intel Xeon 6975P-C).", "pydefect, finite-size charge corrections, 32 runs: 1 to 4 s each on 4 vCPUs (AMD EPYC), summing to 75 s.", "Its runs, timed or not, include those on the perfect crystal, and the semilocal search for the defect's structures."]}}